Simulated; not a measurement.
{"formula": "Fr2RuBr6", "space_group": "Fm-3m", "property": "band gap", "method": {"name": "HSE06, without phonons or spin–orbit coupling", "program": "dft", "known_error": "In our one test on a magnet of a 4d or 5d metal HSE06's gap was about 2 eV wider than the measured one, and in 44 magnetic insulators of 3d metals it missed by 0.7 eV on average."}, "notes": ["HSE06 with spin–orbit coupling isn't set up here for magnets.", "Spin–orbit coupling, which is left out, may change this gap.", "The remaining notes are on the crystal's structure and ground state.", "Nearly all the compounds of Fr from which the hull is built are copies of like elements' compounds, so a missing competing phase is likelier than usual.", "r²SCAN+rVV10 can choose the wrong magnetic order, or give one to a crystal that really has none."], "caution": "Some of these results are doubtful; see the notes after them.", "values": {"band_gap_eV": 1.4, "gap_type": "direct", "valence_top_at": "X", "conduction_bottom_at": "X", "least_direct_gap_eV": 1.4, "band_gap_with_spin_orbit_eV": null}, "structure": {"cell": {"a": 10.703}, "sites": [["Fr", "8c", 0.25, 0.25, 0.25], ["Ru", "4a", 0, 0, 0], ["Br", "24e", 0.2337, 0, 0]], "relaxed_in": "r²SCAN+rVV10", "starting_structure": "a guess, made by putting other elements into another crystal's structure, with its cell estimated from like compounds, by learned potentials and a fit to DFT's volumes"}, "ground_state": {"method": "r²SCAN+rVV10", "program": "dft", "energy_above_hull_meV_per_atom": 0, "band_gap_eV": 0.43, "magnetic_order": "ferromagnetic", "kind_of_order_is_decided_in_this_method": false}, "notes_on_the_results": {"notes": ["Both edges belong to the minority spin.", "HSE06's state is the lower of two that were found with the d or f orbitals filled differently, by 43 meV per atom.", "The remaining notes are on the crystal's structure and ground state.", "The ground state leaves out spin–orbit coupling, which is strong on Ru, and can change or remove the moments, and with them the order and any gap."]}, "run_times": {"this_property": ["HSE06 single point with band energies (9 atoms, 3×3×3 k-mesh, bands at 6 k-points, spin-polarised): 6.4 min on 16 vCPUs (Intel Xeon).", "PBEsol+U single point, 6 runs (9 atoms, 2×2×2 k-mesh, spin-polarised): 8 to 29 s each on 4 vCPUs (Intel Xeon), summing to 99 s.", "PBEsol+U search for the lowest filling of the orbitals (9 atoms, 2×2×2 k-mesh, spin-polarised, light settings): 77 s on 4 vCPUs (Intel Xeon).", "HSE06 single point with band energies (9 atoms, 3×3×3 k-mesh, bands at 6 k-points, spin-polarised): 25 s on 16 vCPUs (AMD EPYC).", "Together these used 2.0 vCPU-hours."]}}